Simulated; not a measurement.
{"formula": "Tl3AgBe2F8", "space_group": "P-3m1", "property": "refractive index and optical absorption", "method": {"name": "r²SCAN by independent particles, moved to HSE06's gap, without excitons, local fields, phonons or spin–orbit coupling", "program": "dft", "known_error": "In our tests on 54 crystals with direct gaps over 1.2 eV, it missed the refractive index measured below the gap by 3% on average, while Abbe numbers were about a quarter too high, and absorption near the edge was often only half the measured."}, "notes": ["If p, d or f levels of Tl form a band edge, spin–orbit coupling mixes them, which can brighten a weak or forbidden transition, though not one that parity forbids.", "The onsets share the error of HSE06's gap. In our tests on ten halides of Tl or Pb, HSE06 without spin–orbit coupling missed the measured gap by 0.3 eV on average, either way.", "In our tests on five halides of Tl or Pb, HSE06's gap with the coupling was 0.4 to 1.0 eV narrower than the measured one.", "The remaining notes are on the crystal's structure and ground state.", "r²SCAN puts Cu's and Ag's filled d levels too high, so such a compound's gap is typically 1 to 2 eV too narrow, and can close.", "With spin–orbit coupling a gap in r²SCAN is usually too narrow, so it needn't be nearer the real one than the gap without."], "caution": "Some of these results are doubtful; see the notes after them.", "values": {"refractive_index_at_long_wavelengths": 1.74, "electronic_permittivity": 3.01, "refractive_index_at_589_nm": 1.76, "refractive_index_at_589_nm_by_polarisation": {"across c": 1.77, "along c": 1.76}, "birefringence_at_long_wavelengths": 0.008, "birefringence_at_589_nm": 0.01, "abbe_number": 36, "onset_of_direct_absorption_at_1_per_μm_eV": 5.27, "onset_above_band_gap_eV": 0.29, "onset_of_direct_absorption_at_10_per_μm_eV": 5.56, "direct_absorption_at_589_nm_per_μm": 0, "efficiency_of_an_ideal_solar_cell_0.5_μm_thick_by_direct_absorption_percent": 0.0}, "structure": {"cell": {"a": 5.746, "c": 7.573}, "sites": [["Tl", "1a", 0, 0, 0], ["Tl", "2d", "1/3", "2/3", 0.3264], ["Ag", "1b", 0, 0, 0.5], ["Be", "2d", "1/3", "2/3", 0.789], ["F", "2d", "1/3", "2/3", 0.9904], ["F", "6i", 0.1864, 0.8136, 0.7143]], "relaxed_in": "r²SCAN", "starting_structure": "a guess, made by putting other elements into another crystal's structure, and relaxing or resizing it with learned potentials"}, "ground_state": {"method": "r²SCAN", "program": "dft", "energy_above_hull_meV_per_atom": 2, "magnetic_order": "none"}, "notes_on_the_results": {"notes": ["Every transition is moved up by 1.14 eV, which makes the least direct gap 4.98 eV, as in HSE06. That is also its band gap.", "The transition across r²SCAN's least direct gap, at L, is forbidden or nearly so: its Kane energy 2|p|²/m is under 0.01 eV. The first transition at that point whose mean Kane energy is 1 eV or more lies 0.48 eV higher.", "The polarisations' onsets lie close together: their spread, from where one reaches 1 per μm to where all do, is 0.03 eV.", "Up to 12 eV, the mean ε₂, smoothed by 0.1 eV, has peaks of 3.7 at 7.1 eV and 3.8 at 10.1 eV.", "Spin–orbit coupling, which is left out, narrows the least direct gap by 0.15 eV, and may move the onsets by as much."]}, "run_times": {"this_property": ["HSE06 single point with band energies (14 atoms, 36 k-points, bands at 3 k-points): 14 s on 16 vCPUs (Intel Xeon).", "r²SCAN single point with independent-particle optics (14 atoms, 100 k-points, 105 bands, k·p interpolation between the k-points): 26 s on 4 vCPUs (AMD EPYC).", "r²SCAN single point with independent-particle optics (14 atoms, 100 k-points, 1 k-point for the optics, 26 empty bands): 8 s on 4 vCPUs (AMD EPYC).", "Together these used 6.0 vCPU-minutes."]}}